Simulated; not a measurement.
{"series": "Guests put into the same voids of amorphous Pd₈₀Si₂₀, in which only the guest changes", "guest": "V", "host": "amorphous Pd₈₀Si₂₀", "what": "One extra V atom, put in turn into each cell's roomiest void and the roomiest that lies 4.5 Å or more from that, and the lowest way that was found out of the place in which it comes to rest. That can be the site of a host atom, which it has pushed away. These are single hops, often uphill or with neighbours moving too, and not a path across the film.", "method": "Plane-wave PAW DFT in our DFT code, in neutral cells at the host's own lattice, with a Gaussian smearing of 0.1 eV and no vibrational terms. r²SCAN relaxed the atoms to about 0.025 eV/Å, and ran climbing-image elastic bands to 0.06, at the one k-point (¼, ¼, ¼) and without the program's default test that a top has only one unstable direction. Its energies are single points with a search for lower electronic states, on a shifted 2×2×2 mesh, with a smooth cutoff centred on 510 eV, and are extrapolated to no smearing. PBEsol and RPBE have the same structures, scaled to the host's volume in that functional, with no relaxation or search of their own, so a very low barrier can come out negative. They start from r²SCAN's state, or for a foreign guest from V to Ni afresh, with a moment on it.", "search": "The learned potential PET-MAD-S 1.6 let the guest fall, up to six times, to any lower state that it found within 2 Å or behind a barrier under 0.3 eV. It then pulled it in up to 16 directions until it rested in a well 2 Å or more away, and relaxed up to six of those paths. r²SCAN ran up to four of the lowest. From r²SCAN's start, another learned potential then made bands to up to 32 points around the guest, and r²SCAN ran up to three of the lowest. Where r²SCAN met a lower start, both searches proposed again from there, for up to six rounds in all. r²SCAN's lowest band from the last start that moves the guest 1.8 Å or more is given, with any that ends in a well preferred.", "definitions": "The solution energy is the cell's with the guest, less the host's and that of an atom of the guest's element. Where the host relaxed to a lower state once the guest was taken out, that state is the reference (host_settled_by_eV). The barrier is the path's top over its start, and the top over the element is the sum of those two. Any settling of the glass along the path counts in its top and end. An element's reference is its crystal, relaxed in each functional: body-centred cubic V. A rate is (kT/h) exp(−barrier/kT), with that prefactor assumed, for a guest that is already at the start. It ignores the hop back, and so is no rate of diffusion. Neighbours lie within 0.45 Å of the sum of the two covalent radii. Charges and volumes are Bader's, and are null where the program warned of unstable basins at or beside the guest, and for Be, whose charges proved erratic. Moments are Hirshfeld's, and in a host that is otherwise no magnet a small one on the cell alone may be an artefact. atoms_near lists those within 3.6 Å of the guest, by their x, y and z from it in Å. band is at the one k-point, and gives each image's distance of the guest from its start in Å, and its energy in eV. Of the other bands, an unfinished one was usually stopped as too high, so its top is no saddle, and one to no well ends under 0.05 eV below its top. band's_warnings are the program's own codes. estimated_change_at_a_relaxed_volume_eV comes from the pressures and the bulk modulus, and isn't included in any value.", "lab_check": "This missed its check. In 16 scored cases in Pd–Cu–Si and Fe–Ni–B glasses, the main method's mean barrier was on average 58% from the measured activation energy of diffusion (as tabulated by Faupel et al., Rev. Mod. Phys., 2003), and too low in all, where our mark was 25%. So these single hops' barriers and rates shouldn't be taken for those of long-range diffusion. Changes between guests in one glass were off by a mean of 0.84 eV, or 95% of their measured size, and 29 of the 45 over 0.3 eV had the right sign. No solution energy was checked.", "known_errors": "Sites differ, so in nitrides and carbides a case's mean solution energy has a standard error of about 0.24 eV (34% of its typical size), and its mean barrier one of 0.23 eV (18%). In other hosts those are 0.16 eV (26%) and 0.18 eV (16%). A missed path leaves a barrier too high, and a missed site leaves a solution energy too high and usually its barrier too low. A settling of the glass that no run exposed counts as binding, and leaves a solution energy too low. The later rounds of the search lowered the first round's top by over 0.1 eV in 161 of 791 voids. In 5% of hops the motion across the top is chiefly the host's, so the barrier of the guest's own step may differ. In 15 cases, a search twice as hard from another seed moved 90 solution energies by a mean of 0.24 eV (31% of their mean size): 22 down and 14 up by over 0.1 eV, and at worst by 2.0. It moved 88 barriers by a mean of 0.29 eV (22% of their mean size): 22 down and 24 up by over 0.1 eV, and at worst by 2.5. It moved those 15 cases' mean barriers by a mean of 0.16 eV (12% of their mean size). Going from the one k-point to the mesh moved 1309 barriers of voids and vacancies by a mean of 0.05 eV (5% of their mean size), and a 3×3×3 mesh then moved 16 voids' barriers by a mean of 0.02 eV (1% of their mean size). VASP's r²SCAN, on the same structures, differed from 23 barriers by a mean of 0.005 eV (0.5% of their mean size). The test of a top's order left 13 voids' barriers unchanged, 12 of them in metallic glasses. Three more, in trial cells of nitrides, gave no comparison, as the repeat found a lower start. No larger cell was tried.", "the_host": {"cells": "3 periodic cells with no surface, chosen from four or five for a low energy and no strong Bragg peak, though so small a cell can be partly ordered or demixed. Learned potentials quenched them from the melt (NEP89, under 1 GPa, at about 2 and 8 K/ps). The learned PET-MAD-S 1.6 annealed each briefly and kept whichever of 490 or more local disturbances, swaps of unlike atoms among them, lowered it, and r²SCAN relaxed it to about zero stress. Such a glass can still settle further, and a deposited film can be more porous, less pure or crystalline.", "atoms_in_a_cell": {"Pd": 80, "Si": 20}, "in_r²SCAN_without_spin": {"density_g_cm3": 10.2, "one_cell's_rough_bulk_modulus_GPa": 170, "states_at_the_Fermi_level_per_eV_and_atom": 0.42, "mean_Bader_charges_e": {"Pd": -0.27, "Si": 1.08}}}, "over_the_voids": {"solution_energy_eV": {"count": 6, "mean": {"r²SCAN": 0.21, "PBEsol": 0.28, "RPBE": 0.28}, "r²SCAN's_range": [-0.02], "r²SCAN's_standard_error": 0.09, "methods'_agreement_beyond_0.05_eV": {"on_each_member's_sign": {"agree": 3, "disagree": 0, "too_close_to_tell": 3}, "on_each_pair's_order": {"agree": 10, "disagree": 0, "too_close_to_tell": 5}}}, "barrier_eV": {"count": 6, "mean": {"r²SCAN": 0.91, "PBEsol": 0.94, "RPBE": 0.81}, "r²SCAN's_range": [0.62, 1.18], "r²SCAN's_standard_error": 0.11, "methods'_agreement_beyond_0.05_eV": {"on_each_member's_sign": {"agree": 6, "disagree": 0}, "on_each_pair's_order": {"agree": 10, "disagree": 2, "too_close_to_tell": 3}}}, "top_over_the_element_eV": {"count": 6, "mean": {"r²SCAN": 1.12, "PBEsol": 1.22, "RPBE": 1.09}, "r²SCAN's_range": [0.75, 1.41], "r²SCAN's_standard_error": 0.09, "methods'_agreement_beyond_0.05_eV": {"on_each_member's_sign": {"agree": 6, "disagree": 0}, "on_each_pair's_order": {"agree": 7, "disagree": 0, "too_close_to_tell": 8}}}}, "voids": [{"cell": 1, "end_over_start_eV": {"PBEsol": -0.07, "RPBE": -0.08}, "barrier_in_VASP_on_the_same_structures_eV": {"r²SCAN": 0.65}, "log10_of_the_hop's_rate_per_s": {"100 °C": {"r²SCAN": 4.0, "PBEsol": 3.1, "RPBE": 4.1, "spread": 1.0}, "400 °C": {"r²SCAN": 8.2, "PBEsol": 7.7, "RPBE": 8.3, "spread": 0.6}}, "in_r²SCAN": {"start's_distance_from_the_void_Å": 0.8, "at_the_start": {"neighbours": {"Pd": {"count": 9, "shortest_Å": 2.34, "mean_Å": 2.64}, "Si": {"count": 2, "shortest_Å": 2.57, "mean_Å": 2.74}}, "charge_e": 1.24, "volume_Å³": 9.5, "moment_μB": 1.5, "cell's_moment_μB": 1.8, "moment's_size_in_each_method_μB": {"r²SCAN": 1.5, "PBEsol": 0.7, "RPBE": 1.3}, "atoms_near": "Pd -0.18 2.27 0.54; Pd -1.91 -0.60 -1.44; Pd 0.39 -2.27 -1.10; Si 2.20 -1.23 0.50; Pd 0.85 0.45 2.40; Pd -1.91 -0.19 1.81; Pd 1.89 -0.18 -1.89; Pd -0.28 1.67 -2.21; Pd 0.13 -2.18 1.75; Si -1.87 -2.18 0.45; Pd 2.66 1.21 0.23; Si -0.15 -0.70 -3.04; Pd -2.85 2.04 0.56"}, "host_atoms_displaced_over_1_Å_at_the_start": {}, "rise_in_the_cell's_pressure_on_insertion_GPa": 1.74, "estimated_change_at_a_relaxed_volume_eV": {"solution_energy": -0.08, "barrier": -0.04}, "at_the_top": {"neighbours": {"Pd": {"count": 9, "shortest_Å": 2.39, "mean_Å": 2.72}, "Si": {"count": 2, "shortest_Å": 2.96, "mean_Å": 2.97}}, "charge_e": 1.27, "volume_Å³": 10.1, "moment_μB": 1.6, "cell's_moment_μB": 1.8, "moment's_size_in_each_method_μB": {"r²SCAN": 1.6, "PBEsol": 0.9, "RPBE": 1.4}, "atoms_near": "Pd -0.48 -2.02 -1.17; Pd 1.71 1.07 1.31; Pd 1.75 1.05 -1.47; Pd -0.98 1.66 1.63; Pd -2.03 0.42 -1.46; Pd -2.28 -1.10 0.76; Pd -0.16 -0.79 2.71; Si 1.66 -1.32 -2.06; Si -0.16 -2.69 1.28; Pd -0.08 -0.14 -3.28; Pd 1.98 -2.71 -0.04; Si -1.70 2.96 -0.26; Pd -0.55 2.54 -2.33; Pd 0.92 3.43 -0.08"}, "moving_most_across_the_top": "the guest", "at_the_end": {"neighbours": {"Pd": {"count": 11, "shortest_Å": 2.37, "mean_Å": 2.75}, "Si": {"count": 1, "shortest_Å": 2.66, "mean_Å": 2.66}}, "charge_e": 1.26, "volume_Å³": 9.6, "moment_μB": 1.4, "cell's_moment_μB": 1.5, "moment's_size_in_each_method_μB": {"r²SCAN": 1.4, "PBEsol": 0.0, "RPBE": 0.9}}, "jump_Å": 3.02, "neighbours_left_behind": 7, "other_atoms_that_moved_over_1_Å": [], "band": [[0.0, 0.0], [0.8, 0.53], [1.5, 0.58], [1.7, 0.31], [1.8, 0.37], [1.8, 0.32], [1.7, 0.47], [1.5, 0.57], [2.1, 0.72], [3.0, 0.21], [3.0, 0.01]], "other_bands'_tops_eV": ["0.72", "1.27", "0.90 (unfinished)", "1.36 (unfinished)", "1.44 (unfinished)"], "moved_with_spin": true, "rise_in_the_cell's_pressure_from_start_to_top_GPa": 0.36}}, {"cell": 1, "solution_energy_eV": {"r²SCAN": 0.02, "PBEsol": 0.08, "RPBE": 0.11}, "barrier_eV": {"r²SCAN": 1.1, "RPBE": 1.01}, "top_over_the_element_eV": {"r²SCAN": 1.13, "PBEsol": 1.22, "RPBE": 1.13}, "end_over_start_eV": {"PBEsol": 0.52, "RPBE": 0.64}, "log10_of_the_hop's_rate_per_s": {"100 °C": {"r²SCAN": -2.0, "PBEsol": -2.5, "RPBE": -0.8, "spread": 1.7}, "400 °C": {"r²SCAN": 4.9, "PBEsol": 4.6, "RPBE": 5.6, "spread": 1.0}}, "in_r²SCAN": {"start's_distance_from_the_void_Å": 0.9, "at_the_start": {"neighbours": {"Pd": {"count": 9, "shortest_Å": 2.48, "mean_Å": 2.65}, "Si": {"count": 2, "shortest_Å": 2.74, "mean_Å": 2.74}}, "charge_e": 1.24, "volume_Å³": 9.8, "moment_μB": 1.7, "cell's_moment_μB": 1.9, "moment's_size_in_each_method_μB": {"r²SCAN": 1.7, "PBEsol": 0.8, "RPBE": 1.4}, "atoms_near": "Pd 0.81 -2.33 0.26; Pd -1.40 2.15 0.34; Pd 1.46 1.33 1.71; Pd 1.02 -0.78 -2.28; Pd 1.46 2.00 -0.89; Pd -1.60 -1.71 -1.28; Pd -1.12 0.86 -2.28; Si 1.56 -0.96 2.03; Si -2.34 0.17 1.42; Pd -0.86 -1.39 2.22; Pd 2.80 -0.44 -0.24; Pd -3.37 0.39 -0.64; Si -0.42 2.99 -1.85"}, "host_atoms_displaced_over_1_Å_at_the_start": {"Si": 1}, "rise_in_the_cell's_pressure_on_insertion_GPa": 1.66, "estimated_change_at_a_relaxed_volume_eV": {"solution_energy": -0.08, "barrier": -0.06}, "at_the_top": {"neighbours": {"Pd": {"count": 10, "shortest_Å": 2.35, "mean_Å": 2.79}, "Si": {"count": 1, "shortest_Å": 3.07, "mean_Å": 3.07}}, "charge_e": 1.27, "volume_Å³": 10.1, "moment_μB": 1.6, "cell's_moment_μB": 1.6, "moment's_size_in_each_method_μB": {"r²SCAN": 1.5, "PBEsol": 0.3, "RPBE": 1.2}}, "moving_most_across_the_top": "the guest", "at_the_end": {"neighbours": {"Pd": {"count": 10, "shortest_Å": 2.47, "mean_Å": 2.69}, "Si": {"count": 1, "shortest_Å": 2.84, "mean_Å": 2.84}}, "charge_e": 1.27, "volume_Å³": 9.7, "moment_μB": 1.5, "cell's_moment_μB": 1.6, "moment's_size_in_each_method_μB": {"r²SCAN": 1.5, "PBEsol": 0.3, "RPBE": 1.1}}, "jump_Å": 2.56, "neighbours_left_behind": 6, "other_atoms_that_moved_over_1_Å": ["Pd 2.2", "Si 1.5", "Pd 1.1"], "band": [[0.0, 0.0], [0.1, 0.09], [0.5, 0.37], [1.0, 0.64], [1.4, 0.66], [1.6, 0.63], [1.7, 0.96], [1.9, 1.2], [2.2], [2.4, 0.86], [2.6, 0.76]], "other_bands'_tops_eV": ["1.52", "1.58", "1.59 (unfinished)", "1.69 (unfinished)", "1.69 (unfinished)"], "moved_with_spin": true, "rise_in_the_cell's_pressure_from_start_to_top_GPa": 0.52}}, {"cell": 2, "solution_energy_eV": {"r²SCAN": 0.05, "PBEsol": 0.12, "RPBE": 0.19}, "barrier_eV": {"r²SCAN": 0.71, "PBEsol": 0.9, "RPBE": 0.57}, "top_over_the_element_eV": {"r²SCAN": 0.75, "PBEsol": 1.02, "RPBE": 0.75}, "end_over_start_eV": {"r²SCAN": 0.03, "PBEsol": 0.36, "RPBE": -0.05}, "log10_of_the_hop's_rate_per_s": {"100 °C": {"r²SCAN": 3.3, "PBEsol": 0.8, "RPBE": 5.2, "spread": 4.4}, "400 °C": {"r²SCAN": 7.8, "PBEsol": 6.4, "RPBE": 8.9, "spread": 2.5}}, "in_r²SCAN": {"start's_distance_from_the_void_Å": 0.4, "at_the_start": {"neighbours": {"Pd": {"count": 10, "shortest_Å": 2.5, "mean_Å": 2.71}, "Si": {"count": 2, "shortest_Å": 2.69, "mean_Å": 2.74}}, "charge_e": 1.25, "volume_Å³": 9.8, "moment_μB": 1.7, "cell's_moment_μB": 2.0, "moment's_size_in_each_method_μB": {"r²SCAN": 1.7, "PBEsol": 1.1, "RPBE": 1.5}}, "host_atoms_displaced_over_1_Å_at_the_start": {"Pd": 2, "Si": 2}, "rise_in_the_cell's_pressure_on_insertion_GPa": 1.49, "estimated_change_at_a_relaxed_volume_eV": {"solution_energy": -0.06, "barrier": -0.13}, "at_the_top": {"neighbours": {"Pd": {"count": 9, "shortest_Å": 2.36, "mean_Å": 2.62}, "Si": {"count": 1, "shortest_Å": 2.86, "mean_Å": 2.86}}, "charge_e": 1.25, "volume_Å³": 9.7, "moment_μB": 1.6, "cell's_moment_μB": 1.7, "moment's_size_in_each_method_μB": {"r²SCAN": 1.6, "PBEsol": 0.4, "RPBE": 1.2}, "atoms_near": "Pd 0.00 1.03 2.12; Pd -0.42 1.61 -1.83; Pd 1.96 -0.85 1.27; Pd -1.78 -0.87 -1.52; Pd 0.50 -2.41 -0.80; Pd -0.69 -2.01 1.67; Pd 2.37 -0.22 -1.37; Pd -2.47 1.26 0.01; Si 0.50 -0.56 -2.76; Pd 2.19 1.87 0.43; Pd -0.24 3.38 0.40; Pd -2.49 -0.03 2.52"}, "moving_most_across_the_top": "the guest", "at_the_end": {"neighbours": {"Pd": {"count": 10, "shortest_Å": 2.47, "mean_Å": 2.77}, "Si": {"count": 2, "shortest_Å": 2.72, "mean_Å": 2.8}}, "charge_e": 1.25, "volume_Å³": 10.2, "moment_μB": 1.8, "cell's_moment_μB": 2.2, "moment's_size_in_each_method_μB": {"r²SCAN": 1.8, "PBEsol": 1.3, "RPBE": 1.7}}, "jump_Å": 2.7, "neighbours_left_behind": 6, "other_atoms_that_moved_over_1_Å": ["Pd 2.3", "Si 1.7", "Si 1.6", "Pd 1.3", "Pd 1.2", "Pd 1.1", "Pd 1.0", "Pd 1.0"], "band": [[0.0, 0.0], [0.2, 0.07], [0.2, 0.17], [0.2, 0.22], [0.2, 0.62], [0.4, 0.53], [0.6, 0.67], [0.9, 0.79], [1.7, 0.47], [2.3, 0.26], [2.7, 0.16]], "other_bands'_tops_eV": ["1.11", "1.26", "1.11 (unfinished)", "1.67 (unfinished)", "2.15 (unfinished)"], "moved_with_spin": true, "rise_in_the_cell's_pressure_from_start_to_top_GPa": 1.15}}, {"cell": 2, "solution_energy_eV": {"r²SCAN": 0.48, "PBEsol": 0.55, "RPBE": 0.51}, "barrier_eV": {"r²SCAN": 0.62, "PBEsol": 0.51, "RPBE": 0.59}, "top_over_the_element_eV": {"r²SCAN": 1.1, "PBEsol": 1.05, "RPBE": 1.09}, "end_over_start_eV": {"r²SCAN": 0.22, "RPBE": 0.19}, "log10_of_the_hop's_rate_per_s": {"100 °C": {"r²SCAN": 4.5, "PBEsol": 6.1, "RPBE": 5.0, "spread": 1.6}, "400 °C": {"r²SCAN": 8.5, "PBEsol": 9.4, "RPBE": 8.8, "spread": 0.9}}, "in_r²SCAN": {"start's_distance_from_the_void_Å": 0.7, "at_the_start": {"neighbours": {"Pd": {"count": 9, "shortest_Å": 2.36, "mean_Å": 2.64}, "Si": {"count": 1, "shortest_Å": 2.64, "mean_Å": 2.64}}, "charge_e": 1.26, "volume_Å³": 9.6, "moment_μB": 1.4, "cell's_moment_μB": 1.6, "moment's_size_in_each_method_μB": {"r²SCAN": 1.4, "PBEsol": 0.4, "RPBE": 1.1}}, "host_atoms_displaced_over_1_Å_at_the_start": {}, "rise_in_the_cell's_pressure_on_insertion_GPa": 1.93, "estimated_change_at_a_relaxed_volume_eV": {"solution_energy": -0.1, "barrier": 0.02}, "at_the_top": {"neighbours": {"Pd": {"count": 9, "shortest_Å": 2.32, "mean_Å": 2.72}, "Si": {"count": 1, "shortest_Å": 3.08, "mean_Å": 3.08}}, "charge_e": 1.24, "volume_Å³": 10.3, "moment_μB": 1.5, "cell's_moment_μB": 1.6, "moment's_size_in_each_method_μB": {"r²SCAN": 1.5, "PBEsol": 0.7, "RPBE": 1.2}, "atoms_near": "Pd 1.99 0.08 -1.18; Pd -0.35 -2.29 -0.62; Pd -1.88 -0.95 1.30; Pd -0.66 2.19 1.00; Pd -0.09 2.03 -1.77; Pd -2.47 0.77 -0.81; Pd 2.23 -1.01 1.40; Si -0.09 0.75 2.99; Pd -0.73 -0.23 -3.08; Pd 1.95 1.62 2.21; Pd 2.09 2.70 -0.23; Pd 0.20 -1.50 3.16"}, "moving_most_across_the_top": "the guest", "at_the_end": {"neighbours": {"Pd": {"count": 7, "shortest_Å": 2.34, "mean_Å": 2.53}, "Si": {"count": 1, "shortest_Å": 2.82, "mean_Å": 2.82}}, "charge_e": 1.26, "volume_Å³": 10.0, "moment_μB": 1.4, "cell's_moment_μB": 1.5, "moment's_size_in_each_method_μB": {"r²SCAN": 1.4, "PBEsol": 0.0, "RPBE": 1.0}}, "jump_Å": 2.11, "neighbours_left_behind": 5, "other_atoms_that_moved_over_1_Å": ["Si 2.2", "Pd 1.3", "Pd 1.2"], "band": [[0.0, 0.0], [0.3, 0.11], [0.6, 0.29], [0.6, 0.27], [0.6, 0.27], [0.8, 0.44], [1.5, 0.58], [2.0, 0.56], [2.0, 0.44], [2.0, 0.37], [2.1, 0.26]], "other_bands'_tops_eV": ["0.61", "0.95", "0.99 (unfinished)", "1.13 (unfinished)"], "proposed_paths_that_gave_no_band": 1, "moved_with_spin": true, "rise_in_the_cell's_pressure_from_start_to_top_GPa": -0.2}}, {"cell": 3, "took_the_site_of_a_host_atom": "Pd", "solution_energy_eV": {"r²SCAN": -0.02, "PBEsol": 0.08, "RPBE": 0.09}, "barrier_eV": {"r²SCAN": 1.18, "PBEsol": 1.28, "RPBE": 1.1}, "top_over_the_element_eV": {"r²SCAN": 1.16, "PBEsol": 1.35, "RPBE": 1.19}, "end_over_start_eV": {"r²SCAN": 0.61, "RPBE": 0.47}, "log10_of_the_hop's_rate_per_s": {"100 °C": {"r²SCAN": -3.1, "PBEsol": -4.4, "RPBE": -1.9, "spread": 2.5}, "400 °C": {"r²SCAN": 4.3, "PBEsol": 3.6, "RPBE": 4.9, "spread": 1.3}}, "in_r²SCAN": {"start's_distance_from_the_void_Å": 2.0, "at_the_start": {"neighbours": {"Pd": {"count": 10, "shortest_Å": 2.48, "mean_Å": 2.78}, "Si": {"count": 2, "shortest_Å": 2.66, "mean_Å": 2.83}}, "charge_e": 1.25, "volume_Å³": 10.2, "moment_μB": 1.9, "cell's_moment_μB": 2.1, "moment's_size_in_each_method_μB": {"r²SCAN": 1.9, "PBEsol": 1.3, "RPBE": 1.7}, "atoms_near": "Pd 0.80 2.25 0.69; Pd -0.01 -1.38 -2.16; Pd -2.17 -1.42 -0.33; Pd 1.53 -2.14 0.34; Si 1.41 -0.37 2.22; Pd -0.71 -1.71 1.93; Pd -1.51 0.96 -1.99; Pd 1.31 1.30 -2.01; Pd -0.56 0.89 2.75; Si -2.53 0.22 1.60; Pd 3.03 0.50 0.49; Si -0.28 2.94 -1.26; Pd -1.99 2.58 0.77; Pd 2.73 -1.03 -1.88"}, "host_atoms_displaced_over_1_Å_at_the_start": {"Pd": 6, "Si": 3}, "rise_in_the_cell's_pressure_on_insertion_GPa": 1.61, "estimated_change_at_a_relaxed_volume_eV": {"solution_energy": -0.08, "barrier": -0.09}, "at_the_top": {"neighbours": {"Pd": {"count": 9, "shortest_Å": 2.44, "mean_Å": 2.74}, "Si": {"count": 2, "shortest_Å": 2.69, "mean_Å": 2.89}}, "charge_e": 1.24, "volume_Å³": 10.5, "moment_μB": 1.8, "cell's_moment_μB": 2.1, "moment's_size_in_each_method_μB": {"r²SCAN": 1.8, "PBEsol": 1.1, "RPBE": 1.6}, "atoms_near": "Pd 0.06 1.48 -1.93; Pd -0.53 1.27 2.11; Pd 1.66 -1.73 -0.80; Pd -1.13 -2.06 -0.94; Pd 1.93 0.03 1.76; Si -1.48 2.24 0.12; Pd -2.60 0.31 -0.76; Pd 0.32 -2.50 1.50; Pd 0.77 2.88 0.39; Si -1.42 -0.41 -2.71; Pd 2.89 1.58 -0.69; Si 0.05 -0.91 3.32; Pd 0.82 -0.76 -3.28"}, "moving_most_across_the_top": "the guest", "at_the_end": {"neighbours": {"Pd": {"count": 9, "shortest_Å": 2.47, "mean_Å": 2.62}}, "charge_e": 1.25, "volume_Å³": 10.2, "moment_μB": 1.6, "cell's_moment_μB": 1.7, "moment's_size_in_each_method_μB": {"r²SCAN": 1.6, "PBEsol": 0.5, "RPBE": 1.3}}, "jump_Å": 3.61, "neighbours_left_behind": 10, "other_atoms_that_moved_over_1_Å": ["Pd 2.0", "Pd 1.4", "Pd 1.3", "Pd 1.2", "Pd 1.2", "Pd 1.1", "Si 1.1"], "band": [[0.0, 0.0], [0.1, 0.09], [0.4, 0.3], [1.1, 0.83], [1.9], [2.3, 0.95], [2.5, 0.43], [2.3, 0.26], [2.3, 0.39], [2.7, 0.69], [3.6, 0.64]], "band's_warnings": ["neb_end_point"], "other_bands'_tops_eV": ["1.06", "1.12", "1.12", "1.50", "1.89 (unfinished)", "1.89 (unfinished)"], "moved_with_spin": true, "rise_in_the_cell's_pressure_from_start_to_top_GPa": 0.77}}, {"cell": 3, "solution_energy_eV": {"r²SCAN": 0.24, "PBEsol": 0.34, "RPBE": 0.22}, "barrier_eV": {"r²SCAN": 1.17, "PBEsol": 1.08, "RPBE": 0.97}, "top_over_the_element_eV": {"r²SCAN": 1.41, "PBEsol": 1.42, "RPBE": 1.19}, "end_over_start_eV": {"r²SCAN": 0.58, "PBEsol": 0.52, "RPBE": 0.62}, "log10_of_the_hop's_rate_per_s": {"100 °C": {"r²SCAN": -2.9, "PBEsol": -1.7, "RPBE": -0.2, "spread": 2.7}, "400 °C": {"r²SCAN": 4.4, "PBEsol": 5.1, "RPBE": 5.9, "spread": 1.5}}, "in_r²SCAN": {"start's_distance_from_the_void_Å": 3.5, "at_the_start": {"neighbours": {"Pd": {"count": 10, "shortest_Å": 2.45, "mean_Å": 2.63}, "Si": {"count": 1, "shortest_Å": 2.81, "mean_Å": 2.81}}, "charge_e": 1.28, "volume_Å³": 9.3, "moment_μB": 1.4, "cell's_moment_μB": 1.6, "moment's_size_in_each_method_μB": {"r²SCAN": 1.4, "PBEsol": 0.0, "RPBE": 0.9}, "atoms_near": "Pd -1.46 0.42 1.92; Pd -1.81 1.23 -1.18; Pd 1.20 -0.98 1.99; Pd 2.53 0.29 -0.36; Pd 0.25 0.20 -2.55; Pd 0.77 -2.44 -0.38; Pd -1.84 -1.62 -1.04; Pd 1.08 1.71 1.78; Pd 0.93 2.39 -0.90; Si -0.90 2.58 0.66; Pd -1.22 -2.37 1.50; Si 2.04 -1.42 -1.94"}, "host_atoms_displaced_over_1_Å_at_the_start": {"Pd": 27, "Si": 10}, "rise_in_the_cell's_pressure_on_insertion_GPa": 2.16, "estimated_change_at_a_relaxed_volume_eV": {"solution_energy": -0.14, "barrier": -0.03}, "at_the_top": {"neighbours": {"Pd": {"count": 10, "shortest_Å": 2.43, "mean_Å": 2.66}, "Si": {"count": 1, "shortest_Å": 2.93, "mean_Å": 2.93}}, "charge_e": 1.28, "volume_Å³": 9.4, "moment_μB": 1.2, "cell's_moment_μB": 1.3, "moment's_size_in_each_method_μB": {"r²SCAN": 1.3, "PBEsol": 0.0, "RPBE": 0.6}, "atoms_near": "Pd -0.65 1.86 1.43; Pd 1.64 0.80 -1.63; Pd -0.97 -1.97 -1.08; Pd -2.29 -0.28 0.87; Pd 0.14 -1.40 2.09; Pd -0.83 2.09 -1.32; Pd 1.81 -1.89 -0.10; Pd 2.27 0.32 1.32; Si 0.76 -1.29 -2.52; Pd 1.47 2.82 0.09; Pd -1.09 0.00 -3.09; Si -2.62 2.24 0.26"}, "moving_most_across_the_top": "the guest", "at_the_end": {"neighbours": {"Pd": {"count": 11, "shortest_Å": 2.49, "mean_Å": 2.76}}, "charge_e": 1.25, "volume_Å³": 10.4, "moment_μB": 1.8, "cell's_moment_μB": 1.9, "moment's_size_in_each_method_μB": {"r²SCAN": 1.7, "PBEsol": 0.9, "RPBE": 1.5}}, "jump_Å": 2.78, "neighbours_left_behind": 7, "other_atoms_that_moved_over_1_Å": ["Pd 1.9", "Pd 1.5", "Pd 1.5", "Pd 1.4", "Pd 1.4", "Si 1.4", "Pd 1.3", "Pd 1.2", "Si 1.1", "Pd 1.1", "Si 1.0", "Si 1.0"], "band": [[0.0, 0.0], [0.2, 0.17], [0.4, 0.25], [0.5, 0.32], [0.7, 0.52], [1.1, 0.93], [1.5, 1.11], [2.0, 1.05], [2.5, 0.85], [2.8, 0.53], [2.8, 0.46]], "other_bands'_tops_eV": ["1.11", "1.28", "1.71", "1.34 (unfinished)", "2.28 (unfinished)"], "moved_with_spin": true, "rise_in_the_cell's_pressure_from_start_to_top_GPa": 0.26}}], "run_times": ["a search for paths on the learned potential PET-MAD-S 1.6 (101 atoms): 2,171 s on 16 vCPUs (Intel Xeon).", "r²SCAN relaxations and elastic bands in our DFT code, for a guest in a void, 16 runs (101 atoms): 135 to 406 s each on one H100.", "searches for saddles and their ends with a learned potential, and not DFT, 8 runs (101 atoms): 53 to 264 s each on one shared H100.", "searches for lower electronic states, and single points in r²SCAN, PBEsol and RPBE, in our DFT code, 8 runs (100 to 101 atoms): 33 to 129 s each on one H100.", "a search for paths on the learned potential PET-MAD-S 1.6, 2 runs (101 atoms): 2,317 to 2,510 s each on 4 vCPUs (AMD EPYC).", "r²SCAN relaxation of an element's crystal in our DFT code (1 atoms): 10 s on 8 vCPUs (AMD EPYC).", "PBEsol relaxation of an element's crystal in our DFT code (1 atoms): 8 s on 8 vCPUs (AMD EPYC).", "RPBE relaxation of an element's crystal in our DFT code (1 atoms): 8 s on 8 vCPUs (AMD EPYC).", "searches for lower electronic states, and single points in r²SCAN, PBEsol and RPBE, in our DFT code, 2 runs (100 atoms): 31 to 34 s each on one H200."]}